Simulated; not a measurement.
{"formula": "MnGaSi", "space_group": "I4/mmm", "property": "band gap", "method": {"name": "HSE06, without phonons or spin–orbit coupling", "program": "dft", "known_error": "In our tests HSE06 closed several narrow gaps, of up to 0.3 eV, and an optical one of 0.75 eV. A zero can also be false where the real crystal has a lower symmetry."}, "values": {"band_gap_eV": 0.0}, "structure": {"cell": {"a": 2.94, "c": 18.331}, "sites": [["Mn", "4e", 0, 0, 0.1537], ["Ga", "4e", 0, 0, 0.4311], ["Si", "4e", 0, 0, 0.2884]], "relaxed_in": "r²SCAN", "starting_structure": "a calculated one from the Alexandria database"}, "ground_state": {"method": "r²SCAN", "program": "dft", "energy_above_hull_meV_per_atom": 122, "band_gap_eV": 0.0, "magnetic_order": "none"}, "run_times": {"this_property": ["HSE06 single point with band energies (6 atoms, 243 k-points, bands at 11 k-points): 86 s on 16 vCPUs (AMD EPYC)."]}}